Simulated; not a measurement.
{"formula": "V3O5F3", "space_group": "Cc", "property": "surface energy and band edges", "of": {"face": "(1 3 0)", "terminations": ["F, with VO at 0.98 Å, O at 1.14 Å, OF at 1.60 Å, 3 O at 2.11 Å, V at 2.45 Å, V3F (out of V3F2) at 2.65 Å and F at 2.92 Å beneath it as cut", "F (out of V3F2), with V at 1.75 Å, O at 1.87 Å, O at 2.02 Å, O at 2.44 Å and OF at 2.99 Å beneath it as cut"]}, "method": {"name": "r²SCAN+U (U = 1 eV on V) on a slab", "program": "dft"}, "notes": ["The cut isn't flat, but goes round some atoms.", "The cut breaks 8.4 V–O (2.02 to 2.39 Å) and 5.6 V–F (1.94 to 2.02 Å) bonds per nm², for the two new faces together.", "The slab's two sides differ, so its energy and stress are their means, and any pair of numbers is in the order of the terminations.", "With a U, the d or f electrons at a face may have several states, and no other was sought.", "The slab is bare and stoichiometric. A learned potential (PET-OMat) chose its cut.", "The remaining notes are on the crystal's structure and ground state.", "r²SCAN+U can choose the wrong magnetic order, or give one to a crystal that really has none.", "A U can give moments to a compound with one d electron that really has none, as it does the metal SrVO₃, and VO₂, whose ions really pair."], "caution": "Some of these results are doubtful; see the notes after them.", "structure": {"cell": {"a": 8.982, "b": 11.379, "c": 4.89, "beta": 91.41}, "sites": [["V", "4a", 0, 0.0898, 0], ["V", "4a", 0.0137, 0.4036, 0.5782], ["V", "4a", 0.2632, 0.1648, 0.5588], ["O", "4a", 0.1328, 0.0711, 0.6992], ["O", "4a", 0.1382, 0.3035, 0.6678], ["O", "4a", 0.3915, 0.169, 0.8732], ["O", "4a", 0.3852, 0.3061, 0.4159], ["O", "4a", 0.4002, 0.0742, 0.3786], ["F", "4a", 0.1204, 0.4616, 0.2692], ["F", "4a", 0.1479, 0.1737, 0.2083], ["F", "4a", 0.4078, 0.4536, 0.8407]], "relaxed_in": "r²SCAN+U (U = 1 eV on V)", "starting_structure": "a calculated one from the Alexandria database", "slab": {"atoms": 110, "thickness_A": 17.5, "surface_cell": {"a": 4.89, "b": 14.62, "gamma": 88.7}}}, "values": {"mean_surface_energy_J_per_m2": null, "ionisation_energy_eV": null, "electron_affinity_eV": null}, "ground_state": {"method": "r²SCAN+U", "program": "dft", "energy_above_hull_meV_per_atom": 47, "magnetic_order": "ferromagnetic"}, "notes_on_the_results": {"notes": ["As cut, the slab has an electric field inside, from a polar cut or from charge that passes between its sides, and it wasn't relaxed. Another termination of this face needn't have one. Such a field tilts a slab's levels, and makes its energy depend on its thickness. So its figures are unreliable, and none is given as a value."], "on_the_method": {"known_error": "None applies, since it gives no value."}}, "run_times": {"this_property": ["The learned potential PET-OMat, first guess at the structure, which DFT may not use (22 atoms): 13 s on 4 vCPUs (AMD EPYC).", "The learned potential PET-OMat, screening and relaxations of candidate slabs, 6 runs: from 2.2 min (at most 96 atoms, 1 face) to 9.4 min (at most 96 atoms, 13 faces) on 16 vCPUs (AMD EPYC), summing to 25 min.", "r²SCAN+U single point, 19 runs (spin-polarised): from 25 s (22 atoms, 120 k-points) to 15 min (132 atoms, 12 k-points, cell with vacuum) on 16 vCPUs (AMD EPYC), summing to 71 min.", "r²SCAN+U single point, 3 runs (spin-polarised, cell with vacuum): from 8.9 min (110 atoms, 60 k-points) to 21 min (132 atoms, 48 k-points) on 32 vCPUs (AMD EPYC), summing to 43 min.", "r²SCAN+U relaxation in a fixed cell, 4 runs (spin-polarised): from 93 s (22 atoms, 144 k-points, 7 steps) to 10 min (44 atoms, 15 k-points, cell with vacuum, 30 steps) on 16 vCPUs (AMD EPYC), summing to 20 min.", "r²SCAN+U single point with band energies, 2 runs (spin-polarised): 18 s (22 atoms, 90 k-points, bands at 1 k-point) and 3.6 min (66 atoms, 24 k-points, bands at 29 k-points, cell with vacuum) on 16 vCPUs (AMD EPYC).", "r²SCAN+U single point with band energies (22 atoms, 30 k-points, bands at 1 k-point, spin-polarised): 22 s on 4 vCPUs (AMD EPYC).", "HSE06 single point with band energies (22 atoms, 30 k-points, bands at 2 k-points, spin-polarised): 58 s on 16 vCPUs (AMD EPYC).", "HSE06 single point (44 atoms, 8 k-points, spin-polarised, cell with vacuum): 54 min on 16 vCPUs (AMD EPYC).", "Together these used 69 vCPU-hours.", "These runs were for 6 cuts of its faces together."]}}